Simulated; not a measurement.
{"formula": "Sc6Zn2Ga", "space_group": "Immm", "property": "relaxed structure and formation energy", "method": {"name": "r²SCAN", "program": "dft", "known_error": "On alloys and other crystals with few anions or none in our tests, it missed measured formation enthalpies by 0.05 eV per atom and volumes by 1.5% on average. Its competing phases and elements may have used any of our builds. Put on one zero, their energies agreed within 0.13 meV per atom in nine of ten, but about one magnetic run in fifty ended in another state."}, "notes": ["A learned potential took the relaxation's first steps, and DFT finished it. No distortion of lower symmetry was looked for, except any that an order of spins or orbitals brings, so the crystal may be unstable against one.", "The hull is built from a list of measured and predicted phases of these elements, in the same method. Most of those were relaxed by a learned potential and then loosely by DFT, which in a few left the potential's cell as it was.", "In our tests the cohesive energies of 22 transition metals missed by 0.4 eV per atom on average, and a compound carries its elements' errors in proportion.", "The states at the Fermi level are averaged over about 0.1 eV.", "A label such as Sc1 counts that element's sites, in the structure's order.", "The formation energy is relative to hcp Sc (ferromagnetic in r²SCAN, unlike the real metal; the moments lower that metal by about 40 meV per Sc atom), hcp Zn and α-Ga.", "Our list of phases has no other structure of this formula, so none was compared."], "values": {"formation_energy_eV_per_atom": -0.313, "energy_above_hull_meV_per_atom": 65, "cohesive_energy_eV_per_atom": 3.64, "band_gap_eV": 0.0, "states_at_fermi_level_per_eV_per_atom": 0.83, "unenhanced_sommerfeld_coefficient_mJ_per_K2_per_mol_of_atoms": 1.97, "density_g_per_cm3": 4.11, "volume_Å3_per_atom": 21.09, "magnetic_order": "none", "dimensions_of_bonding": 3, "is_polar": false, "nearest_neighbours_Å": {"Zn–Zn": 2.41, "Sc–Zn": 2.67, "Sc–Ga": 2.88}, "neighbours": {"Sc1": "3 Zn (1 at 2.67 and 2 at 2.88 Å), 1 Ga at 3.07 Å and 9 Sc at 3.21 to 3.41 Å", "Sc2": "3 Zn (2 at 2.92 and 1 at 2.94 Å), 2 Ga at 2.93 and 3.57 Å and 9 Sc at 3.20 to 3.38 Å", "Sc3": "2 Zn at 2.69 and 2.94 Å, 2 Ga at 2.88 and 2.95 Å and 9 Sc at 3.21 to 3.55 Å", "Zn1": "1 Zn at 2.50 Å, 8 Sc (2 at 2.69, 4 at 2.88 and 2 at 2.94 Å) and 1 Ga at 3.22 Å", "Zn2": "1 Zn at 2.41 Å and 8 Sc (2 at 2.67, 4 at 2.92 and 2 at 2.94 Å)", "Ga1": "8 Sc (4 at 2.88 and 4 at 2.93 Å) and 2 Zn at 3.22 Å", "Ga2": "12 Sc (4 at 2.95, 4 at 3.07 and 4 at 3.57 Å) [distorted icosahedron]"}, "lowest_mixture_of_other_formulas": [{"formula": "Sc2Zn", "space_group": "Pnma", "share_of_atoms": 0.667, "formation_energy_eV_per_atom": -0.295, "structure_is_from": "OQMD"}, {"formula": "Sc2Ga", "space_group": "P6_3/mmc", "share_of_atoms": 0.333, "formation_energy_eV_per_atom": -0.543, "structure_is_by_analogy": true}], "energy_above_that_mixture_meV_per_atom": 65}, "structure": {"cell": {"a": 8.952, "b": 9.262, "c": 9.158}, "sites": [["Sc", "8l", 0, 0.1791, 0.2181], ["Sc", "8m", 0.3213, 0, 0.2681], ["Sc", "8n", 0.3018, 0.2452, 0], ["Zn", "4e", 0.1398, 0, 0], ["Zn", "4g", 0, 0.3698, 0], ["Ga", "2b", 0, 0.5, 0.5], ["Ga", "2c", 0.5, 0.5, 0]], "relaxed_in": "r²SCAN", "before_relaxation": {"source": "a calculated one from the Alexandria database", "space_group": "Immm", "cell": {"a": 8.978, "b": 9.22, "c": 9.23}, "sites": [["Sc", "8l", 0, 0.1782, 0.2231], ["Sc", "8m", 0.3211, 0, 0.2658], ["Sc", "8n", 0.3011, 0.248, 0], ["Zn", "4e", 0.1396, 0, 0], ["Zn", "4g", 0, 0.3679, 0], ["Ga", "2b", 0, 0.5, 0.5], ["Ga", "2c", 0.5, 0.5, 0]]}}, "notes_on_the_results": {"notes": ["No lower state came from starting with parallel or opposed spins. The first, coarse run had moments, which died in the relaxation."]}, "run_times": {"relaxation_and_ground_state": ["The learned potential PET-MAD, first guess at the structure, which DFT may not use (18 atoms): 12 s on 4 vCPUs (AMD EPYC).", "r²SCAN single point, 2 runs (18 atoms): 34 s (108 k-points, light settings) and 42 s (3×3×3 k-mesh, spin-polarised) on 4 vCPUs (Intel Xeon).", "r²SCAN single point, 14 runs: from 9 s to 68 s (both of those: 18 atoms, 108 k-points, spin-polarised, light settings) on 16 vCPUs, summing to 6.0 min.", "r²SCAN relaxation, 2 runs (18 atoms, 96 k-points, spin-polarised, 6 steps): 35 to 96 s each on 16 vCPUs.", "r²SCAN single point with band energies (18 atoms, 108 k-points, bands at 107 k-points): 31 s on 16 vCPUs (Intel Xeon).", "Together these used 2.4 vCPU-hours."]}}